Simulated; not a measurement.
{"property": "binding energies and charge levels of a defect pair", "host": "bulk 2H-WS₂", "formula": "WS2", "space_group": "P6_3/mmc", "defect": "an interstitial H next to an interstitial H", "symbol": "H_i–H_i", "method": "The defects' values and the gaps are calculated by DFT, and not measured. The main ones are the hybrid HSE06's, with r²SCAN's beside them where those were obtained. The program is the DFT code, a plane-wave PAW code, at 420 eV, with one mean-value k-point in each supercell. In every functional the cell is held at the measured lattice, and the host's sites and the distances between them are r²SCAN's. At each charge r²SCAN relaxed many starts in the small cell (sites, bonds made or broken, spins and random moves), and the best of those in the main cell. HSE06 then relaxed the best few at the charges that might be stable, with further starts where a carrier might settle on one atom. Charged cells have Kumagai and Oba's correction (Phys. Rev. B 89, 195205), by our own code, with the static permittivity. Band edges are the perfect crystal's in the same functional, a hybrid's from a coarse mesh plus r²SCAN's change to a fine one, and they aren't shifted to the measured gap. As a check of the size, r²SCAN's lowest structures were relaxed again in the large cell. There is no spin–orbit coupling, dispersion term or vibrational energy. Each run's spin is collinear and fixed. Open shells with no net spin were tried only on dangling bonds in a covalent crystal, or where some moments had turned over by themselves. Holes on separate anions were mostly tried only with parallel spins, so their net spin is undecided.", "known_error": "Against 60 measured levels of pairs, most of them in Si and none a deep one in an oxide, this method's HSE06 missed by 0.09 eV on average and by at most 0.42, so close levels or spins may be in the wrong order, and 14 of the 60 came out metastable or at or beyond a band's edge. Against 18 measured binding energies HSE06 missed by 0.21 eV on average and by at most 0.74, nearly always binding too strongly. Other functionals' values weren't checked against measurements. Levels in wide-gap oxides and nitrides are probably less sure, since they move with the share of exact exchange. The large cell moved about 95% of r²SCAN's levels and bindings by 0.09 eV or less, though it tends to move a layered host's further. Searching 61 defects again, with three times the random moves, found a lower state in HSE06 for 5 of them, by 0.2 to 0.5 eV, and at 7 of 183 stable charges.", "definitions": "The two parts are nearest neighbours of their kinds of site, and an interstitial lies beside its partner or on an atom beside it. A binding energy is the separate parts' energy less the pair's, so it's positive where they attract. At a fixed charge the parts share it in the cheapest way that their counted states allow, which may leave a hole (h⁺) or an electron (e⁻) to the crystal. At a given Fermi level each has its own stable charge, and electrons come and go at that level. A neutral defect is the lowest of its neutral state and its charged ones with their carriers given to the crystal, at the band's edge or self-trapped. Each charge has the lowest sites, shape and spin that were found for it, so a level may join states on unlike sites. Levels are thermodynamic. Stable charges, structures and unlabelled values are HSE06's. A level at or just beyond an edge is of a localised state, and may lie inside the real gap, above all where HSE06's is too narrow. Another functional's values are for the same charges, from its own valence band, and may lie outside its own gap. They're left out where no such state was obtained in it, or its lowest isn't counted. A state isn't counted if a carrier has over 30% of its weight spread on the far half of the atoms, so shallow, hydrogen-like levels are missing, and such a donor or acceptor shows as charged across the gap. Nor is one in which the host breaks down at an extreme charge, by joining its anions with more holes than the parts bring or by further atoms leaving their sites, though most that have a milder charge's shape do count, as do most pairs with v_O at +2. Such states weren't searched in full. A state's energy is its cell's less the perfect cell's, with its electrons exchanged at the valence band's top and no reservoir for its atoms. Its nearest atoms are in Å from its middle. An atom's moment is the spin in its share of the cell, which can be a neighbour's dangling bond's. A small v is a vacancy.", "notes_with_values_in_HSE06_unless_they_name_another_method": [], "band_gap_eV": {"HSE06": 1.51, "r2SCAN": 1.09}, "binding_energies": {"at_fixed_charge": [{"reaction": "H_i(0) + H_i(0) → H_i–H_i(0)", "binding_eV": {"HSE06": 2.81, "r2SCAN": 2.69, "r2SCAN_in_the_large_cell": 2.69}}], "by_fermi_level_in_HSE06": [{"fermi_level": "the valence band's top", "reaction": "H_i(+1) + H_i(+1) + 2 e⁻ → H_i–H_i(0)", "binding_eV": {"HSE06": 0.77}}, {"fermi_level": "mid-gap", "reaction": "H_i(+1) + H_i(+1) + 2 e⁻ → H_i–H_i(0)", "binding_eV": {"HSE06": 2.27}}, {"fermi_level": "the conduction band's bottom", "reaction": "H_i(-1) + H_i(-1) → H_i–H_i(0) + 2 e⁻", "binding_eV": {"HSE06": 2.15}}], "between_neutral_defects_in_HSE06": {"binding_eV": {"HSE06": 2.81}, "with_their_carriers_in_the_crystal": []}}, "stable_charges_in_HSE06": [0], "charge_transition_levels": [], "parts_alone": {"H_i": {"stable_charges_in_HSE06": [1, 0, -1], "charge_transition_levels": [{"transition": "(+1/0)", "above_valence_band_eV": {"HSE06": 1.02, "r2SCAN": 0.81, "r2SCAN_in_the_large_cell": 0.83}, "below_conduction_band_in_HSE06_eV": 0.49}, {"transition": "(0/-1)", "above_valence_band_eV": {"HSE06": 1.18, "r2SCAN": 0.89, "r2SCAN_in_the_large_cell": 0.88}, "below_conduction_band_in_HSE06_eV": 0.33}]}}, "states": [{"method": "HSE06", "charge": 0, "stable_for_fermi_levels_eV": [0.0, 1.51], "net_spin_μB": 0, "structure": "One H lies between the sites, with 1 H at 0.75 Å and 3 S at 2.15 to 2.36 Å. One H lies between the sites, with 1 H at 0.75 Å and 3 S at 2.15 to 2.36 Å. Those two atoms are 0.75 Å apart.", "energy_eV": {"HSE06": -30.594}, "of_which_Kumagai_Oba_correction_eV": 0, "nearest_atoms": ["H -0.33 0.17 0.03", "H 0.33 -0.17 -0.03", "S 1.61 -0.93 -1.59", "S -1.61 0.93 1.59", "S -1.60 -0.93 -1.58", "S 1.60 0.93 1.58", "S -0.01 -1.86 1.58", "S 0.01 1.86 -1.58"]}], "search": {"charges_tried": [-2, -1, 0, 1, 2, 3, 4], "r2SCAN_relaxations_in_the_small_cell": 265, "r2SCAN_relaxations_in_the_main_cell": 25, "HSE06_relaxations": 1}, "host_crystal": {"lattice": "measured (Schutte et al., Journal of Solid State Chemistry, 1987, doi:10.1016/0022-4596(87)90057-0), with the atoms relaxed in r²SCAN", "primitive_cell_Å": ["3.1530 0.0000 0.0000", "-1.5765 2.7306 0.0000", "0.0000 0.0000 12.3230"], "atoms_Å": ["W 0.0000 1.8204 3.0808", "W 1.5765 0.9102 9.2423", "S 0.0000 1.8204 7.6779", "S 1.5765 0.9102 4.6451", "S 1.5765 0.9102 1.5164", "S 0.0000 1.8204 10.8066"], "static_permittivity_in_r2SCAN_xx_yy_zz": [13.4, 13.4, 5.8], "supercells": {"small": {"atoms": 72, "nearest_image_Å": 10.9}, "main": {"atoms": 120, "nearest_image_Å": 12.6, "matrix": [[0, -4, 0], [1, 0, 1], [-5, -3, 0]], "k_point": [0.23, 0.27, 0.25]}, "large": {"atoms": 240, "nearest_image_Å": 17.6}}}, "run_times": ["search of many r²SCAN relaxations, four at a time, in the small cell, 9 runs (73 to 74 atoms): 533 to 1,553 s each on 16 vCPUs (AMD EPYC).", "r²SCAN relaxation, in the main cell, 26 runs: 48 to 155 s each on 8 vCPUs (AMD EPYC, Intel Xeon).", "HSE06 band edges, in the primitive cell (6 atoms): 13 s on 32 vCPUs (AMD EPYC).", "r²SCAN band edges, in the primitive cell, 2 runs (6 atoms): 6 to 11 s each on 32 vCPUs (AMD EPYC).", "HSE06 relaxation, in the main cell, 2 runs: 6 s each on one H100.", "r²SCAN relaxation, in the large cell, 2 runs: 4 to 5 s each on one H100."]}